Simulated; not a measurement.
{"formula": "Hf2Hg", "space_group": "I4/mmm", "property": "phonon spectrum", "method": {"name": "harmonic phonons by finite displacements in r²SCAN", "program": "The DFT code for the forces and phonopy 4.13 for the interpolation, with our own scripts for the force constants and sums", "known_error": "In our tests on crystals that r²SCAN makes metals without moments, the entropy at 298 K was typically 2% from the measured one and at worst 13% too low (13 crystals), the highest optical frequency at Γ, without any longitudinal shift, typically 4% and at worst 14% (14), and the zone's boundary wasn't tested."}, "notes": ["The force constants are from frozen waves at 13 distinct wavevectors, on a superlattice that is at least 13 Å across. The softest waves were calculated again with more k-points.", "The electrons are smeared by 0.15 eV, which weakens any anomaly that comes from the Fermi surface.", "The sums over the modes are given whether or not the crystal survives to each temperature, and leave out anharmonicity, thermal expansion and the electrons' part.", "The k-points can move a metal's low modes far: in our tests a denser mesh raised one by half in one metal, and made a large imaginary one real in another.", "An instability that the Fermi surface causes between the calculated wavevectors could be missed, as could a weak one to a uniform strain.", "The Debye temperature is that of a Debye spectrum with the same mean frequency, and can lie far from the usual one, which rests on the sound waves.", "The dispersion's lines are in the reciprocal axes of the conventional cell, and run from Γ up to the wave that doubles the primitive cell. A point with * is interpolated, which is least sure for the lowest branches, and can make a real mode imaginary.", "Wavevectors q are in the reciprocal axes of the conventional cell.", "The values leave out spin–orbit coupling."], "values": {"has_imaginary_modes": false, "highest_frequency_cm-1": 160, "optical_frequencies_at_gamma_cm-1": [88, 88, 103, 135, 135, 160], "frequencies_at_zone_boundary_cm-1": {"q = (1/2, 0, 1/2)": [9, 64, 65, 86, 93, 94, 117, 145, 159], "q = (1/2, 1/2, 0)": [50, 60, 76, 100, 120, 122, 129, 137, 147], "q = (0, 0, 1)": [64, 64, 69, 69, 70, 82, 132, 132, 155]}, "dispersion_cm-1": {"(ζ, 0, 0)": {"ζ = 0": [0, 0, 0, 88, 88, 103, 135, 135, 160], "ζ = 1/4*": [39, 62, 74, 78, 81, 97, 122, 154, 159], "ζ = 1/2": [40, 44, 64, 91, 94, 101, 106, 151, 156], "ζ = 3/4*": [30, 36, 64, 78, 109, 119, 120, 145, 150], "ζ = 1": [64, 64, 69, 69, 70, 82, 132, 132, 155]}, "(ζ, ζ, 0)": {"ζ = 0": [0, 0, 0, 88, 88, 103, 135, 135, 160], "ζ = 1/8*": [36, 45, 60, 83, 85, 99, 138, 142, 159], "ζ = 1/4": [55, 56, 71, 77, 106, 114, 142, 145, 153], "ζ = 3/8*": [55, 58, 63, 95, 121, 128, 133, 140, 145], "ζ = 1/2": [50, 60, 76, 100, 120, 122, 129, 137, 147]}, "(0, 0, ζ)": {"ζ = 0": [0, 0, 0, 88, 88, 103, 135, 135, 160], "ζ = 1/4*": [19, 19, 22, 87, 87, 101, 134, 134, 160], "ζ = 1/2": [37, 37, 43, 83, 83, 96, 134, 134, 159], "ζ = 3/4*": [53, 53, 60, 77, 77, 88, 133, 133, 156], "ζ = 1": [64, 64, 69, 69, 70, 82, 132, 132, 155]}}, "density_of_states": {"bin_width_cm-1": 10, "percent_of_modes": [0, 0, 2, 3, 5, 10, 10, 5, 7, 8, 8, 7, 7, 6, 13, 9]}, "mean_frequency_cm-1": 99, "mean_frequency_by_element_cm-1": {"Hf": 113, "Hg": 72}, "debye_temperature_of_the_mean_frequency_K": 190, "widest_gap_cm-1": 0, "zero_point_energy_meV_per_atom": 18.4, "vibrational_free_energy_meV_per_atom": {"50 K": 17, "100 K": 9, "200 K": -21, "298 K": -63, "600 K": -237, "1000 K": -527}, "vibrational_entropy_J_per_K_mol_atoms": {"50 K": 8.5, "100 K": 20.6, "200 K": 36.3, "298 K": 45.9, "600 K": 63.2, "1000 K": 75.9}, "isochoric_heat_capacity_J_per_K_mol_atoms": {"50 K": 13.6, "100 K": 20.8, "200 K": 23.8, "298 K": 24.4, "600 K": 24.8, "1000 K": 24.9}, "isochoric_specific_heat_at_298_K_J_per_g_K": 0.131, "mean_on_site_force_constant_N_per_m": {"Hf": 146, "Hg": 69}, "rms_displacement_along_one_axis_at_298_K_Å": {"Hf": 0.079, "Hg": 0.106}, "rms_displacement_along_one_axis_at_0_K_Å": {"Hf": 0.032, "Hg": 0.037}, "rms_displacement_by_axis_at_298_K_Å": {"Hf": {"c": 0.081, "perpendicular to c": 0.078}, "Hg": {"c": 0.115, "perpendicular to c": 0.102}}}, "structure": {"cell": {"a": 3.343, "c": 11.549}, "sites": [["Hf", "4e", 0, 0, 0.3347], ["Hg", "2a", 0, 0, 0]], "relaxed_in": "r²SCAN", "starting_structure": "a calculated one from the Materials Project"}, "ground_state": {"method": "r²SCAN", "program": "dft", "energy_above_hull_meV_per_atom": 0, "magnetic_order": "none"}, "notes_on_the_results": {"notes": ["The zone's boundary is listed only where a wave doubles the cell. The softest mode there has 65% of its kinetic energy on Hg and 35% on Hf. Hg moves furthest.", "The spectrum has no gap wider than 6 cm⁻¹."]}, "run_times": {"this_property": ["r²SCAN single point, 2 runs (3 atoms): 30 s (2,304 k-points) and 40 s (6,400 k-points) on 4 vCPUs.", "r²SCAN single point, 39 runs: from 20 s (3 atoms, 2,304 k-points) to 3.5 min (12 atoms, 576 k-points) on 16 vCPUs, summing to 75 min.", "phonopy, phonon spectrum and thermal properties from given force constants (3 atoms): 1 s on 4 vCPUs (Intel Xeon).", "phonopy, phonon density of states from given force constants (3 atoms): 1 s on 4 vCPUs (Intel Xeon).", "phonopy, phonon dispersion from given force constants (3 atoms): 1 s on 4 vCPUs (Intel Xeon).", "Together these used 20 vCPU-hours."]}}